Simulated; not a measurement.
{"series": "Guests making the same hops into vacancies of amorphous Ru₄₆W₂₈N₂₆, in which only the guest changes", "guest": "Ge", "host": "amorphous Ru₄₆W₂₈N₂₆", "what": "One Ge atom on a site of Ru or W, hopping into a vacancy of that site's element beside it. A real glass needn't diffuse by vacancies, which can close up, above all when it's warm.", "method": "Plane-wave PAW DFT in our DFT code, in neutral cells at the host's own lattice, with a Gaussian smearing of 0.1 eV and no vibrational terms. r²SCAN relaxed the atoms to about 0.025 eV/Å, and ran climbing-image elastic bands to 0.06, at the one k-point (¼, ¼, ¼) and without the program's default test that a top has only one unstable direction. Its energies are single points with a search for lower electronic states, on a shifted 2×2×2 mesh, with a smooth cutoff centred on 510 eV, and are extrapolated to no smearing. PBEsol and RPBE have the same structures, scaled to the host's volume in that functional, with no relaxation or search of their own, so a very low barrier can come out negative. They start from r²SCAN's state, or for a foreign guest from V to Ni afresh, with a moment on it.", "search": "The learned potential PET-MAD-S 1.6 tried 24 random vacancies, each with up to three of its nearest like atoms. 22 stayed open at both ends of a hop with a barrier, and each took its easiest such hop. r²SCAN ran 12 of them for the host's own atom, and these are among those that it confirmed. So they aren't a fair sample of all its sites, and probably favour that atom over a guest. A guest starts from that atom's band. The potential also relaxed three bowed paths for it, and r²SCAN ran the lowest that went another way, if that was about as low. Other neighbours' hops, and the vacancy's way back round the guest, weren't tried.", "definitions": "The substitution energy is that of exchanging a host atom for the guest, with both elements as reservoirs. It and the binding count from any lower state to which the host relaxed once its atom was put back (host_settled_by_eV). A vacancy's formation energy is against its own element too. The binding is positive where the guest makes the vacancy cheaper to form. The barrier is the path's top over its start. The activation over the host's own atom is the guest's barrier, less that atom's on the same hop and less the binding. An element's reference is its crystal, relaxed in each functional: diamond-type Ge; hexagonal close-packed Ru; body-centred cubic W. A rate is (kT/h) exp(−barrier/kT), with that prefactor assumed, for a guest that is already at the start. It ignores the hop back, and so is no rate of diffusion. Neighbours lie within 0.45 Å of the sum of the two covalent radii. Charges and volumes are Bader's, and are null where the program warned of unstable basins at or beside the guest, and for Be, whose charges proved erratic. Moments are Hirshfeld's, and in a host that is otherwise no magnet a small one on the cell alone may be an artefact. atoms_near lists those within 3.6 Å of the guest, by their x, y and z from it in Å. band is at the one k-point, and gives each image's distance of the guest from its start in Å, and its energy in eV. Of the other bands, an unfinished one was usually stopped as too high, so its top is no saddle, and one to no well ends under 0.05 eV below its top. band's_warnings are the program's own codes. estimated_change_at_a_relaxed_volume_eV comes from the pressures and the bulk modulus, and isn't included in any value.", "lab_check": "This sort of host hasn't been checked. In metallic glasses, changes between guests in the main method's mean activation over the host's own atom missed those in measured activation energies of diffusion by 105% of their size.", "known_errors": "Sites differ, and one guest's barriers in one host scatter by a median 60% of their mean. A missed path leaves a barrier too high. Twice as many bowed paths from another seed moved 48 barriers by a mean of 0.000 eV (0.0% of their mean size). Going from the one k-point to the mesh moved 1309 barriers of voids and vacancies by a mean of 0.05 eV (5% of their mean size), and a 3×3×3 mesh then moved 16 voids' barriers by a mean of 0.02 eV (1% of their mean size). VASP's r²SCAN, on the same structures, differed from 23 barriers by a mean of 0.005 eV (0.5% of their mean size). The test of a top's order left 13 voids' barriers unchanged, 12 of them in metallic glasses. Three more, in trial cells of nitrides, gave no comparison, as the repeat found a lower start. No larger cell was tried.", "the_host": {"cells": "3 periodic cells with no surface, chosen from four or five for a low energy and no strong Bragg peak, though so small a cell can be partly ordered or demixed. Learned potentials quenched them from the melt (NEP89, under 1 GPa, at about 9 and 30 K/ps; PET-MAD-S 1.6 at about 200 K/ps), with springs to keep hot anions from pairing. The learned PET-MAD-S 1.6 annealed each briefly and kept whichever of 400 or more local disturbances, swaps of unlike atoms among them, lowered it, and r²SCAN relaxed it to about zero stress. Such a glass can still settle further, and a deposited film can be more porous, less pure or crystalline.", "atoms_in_a_cell": {"N": 28, "Ru": 50, "W": 30}, "in_r²SCAN_without_spin": {"density_g_cm3": 13.04, "one_cell's_rough_bulk_modulus_GPa": 260, "states_at_the_Fermi_level_per_eV_and_atom": 0.58, "mean_Bader_charges_e": {"N": -1.32, "Ru": -0.07, "W": 1.34}}}, "over_the_hops": {"on_Ru_sites": {"substitution_energy_eV": {"count": 2, "mean": {"PBEsol": -0.21, "RPBE": -0.07}, "r²SCAN's_range": [0.13], "r²SCAN's_standard_error": 0.19, "methods'_agreement_beyond_0.05_eV": {"on_each_member's_sign": {"agree": 2, "disagree": 0}, "on_each_pair's_order": {"agree": 1, "disagree": 0}}}, "binding_to_the_vacancy_eV": {"count": 2, "mean": {"r²SCAN": 0.27, "PBEsol": 0.34, "RPBE": 0.31}, "r²SCAN's_range": [0.2, 0.34], "r²SCAN's_standard_error": 0.07, "methods'_agreement_beyond_0.05_eV": {"on_each_member's_sign": {"agree": 2, "disagree": 0}, "on_each_pair's_order": {"agree": 0, "disagree": 0, "too_close_to_tell": 1}}}, "barrier_eV": {"count": 1, "mean": {"r²SCAN": 0.12, "PBEsol": 0.13, "RPBE": 0.1}, "methods'_agreement_beyond_0.05_eV": {"on_each_member's_sign": {"agree": 1, "disagree": 0}}}, "activation_over_the_host's_own_atom_eV": {"count": 1, "mean": {"r²SCAN": -0.83, "PBEsol": -0.82, "RPBE": -0.74}, "methods'_agreement_beyond_0.05_eV": {"on_each_member's_sign": {"agree": 1, "disagree": 0}}}}, "on_W_sites": {"substitution_energy_eV": {"count": 2, "mean": {"r²SCAN": 1.32, "PBEsol": 1.32, "RPBE": 1.26}, "r²SCAN's_range": [1.17, 1.47], "r²SCAN's_standard_error": 0.15, "methods'_agreement_beyond_0.05_eV": {"on_each_member's_sign": {"agree": 2, "disagree": 0}, "on_each_pair's_order": {"agree": 1, "disagree": 0}}}, "binding_to_the_vacancy_eV": {"count": 1, "mean": {"r²SCAN": -0.66, "PBEsol": -0.63, "RPBE": -0.51}, "methods'_agreement_beyond_0.05_eV": {"on_each_member's_sign": {"agree": 1, "disagree": 0}}}, "barrier_eV": {"count": 2, "mean": {"r²SCAN": 0.55, "PBEsol": 0.58, "RPBE": 0.68}, "r²SCAN's_range": [0.39, 0.72], "r²SCAN's_standard_error": 0.16, "methods'_agreement_beyond_0.05_eV": {"on_each_member's_sign": {"agree": 2, "disagree": 0}, "on_each_pair's_order": {"agree": 1, "disagree": 0}}}, "activation_over_the_host's_own_atom_eV": {"count": 1, "mean": {"PBEsol": -0.07, "RPBE": 0.07}, "methods'_agreement_beyond_0.05_eV": {"on_each_member's_sign": {"agree": 0, "disagree": 1}}}}}, "hops": [{"hop": 1, "cell": 1, "between_sites_of": "W", "left_the_site": "With no vacancy beside it, the guest slid 1.3 Å off the site.", "no_binding": "The guest's places with and without the vacancy are 2.2 Å apart, so the difference between two sites would count as binding.", "doubts": ["Some of these results are doubtful; see the notes after them."], "barrier_eV": {"r²SCAN": 0.39, "PBEsol": 0.31, "RPBE": 0.41}, "end_over_start_eV": {"r²SCAN": 0.34, "PBEsol": 0.29, "RPBE": 0.42}, "substitution_energy_eV": {"r²SCAN": 1.17, "PBEsol": 1.19, "RPBE": 1.17}, "barrier_of_the_host's_own_atom_eV": {"r²SCAN": 1.16, "PBEsol": 1.02, "RPBE": 1.23}, "vacancy's_formation_energy_with_no_guest_eV": {"PBEsol": 1.94, "RPBE": 1.07}, "log10_of_the_hop's_rate_per_s": {"100 °C": {"r²SCAN": 7.6, "PBEsol": 8.7, "RPBE": 7.3, "spread": 1.4}, "400 °C": {"r²SCAN": 10.2, "PBEsol": 10.8, "RPBE": 10.0, "spread": 0.8}}, "in_r²SCAN": {"with_no_vacancy": {"distance_from_the_site_Å": 1.3, "neighbours": {"N": {"count": 1, "shortest_Å": 1.92, "mean_Å": 1.92}, "Ru": {"count": 6, "shortest_Å": 2.47, "mean_Å": 2.6}, "W": {"count": 1, "shortest_Å": 2.83, "mean_Å": 2.83}}, "charge_e": 0.62, "volume_Å³": 12.9, "moment_μB": 0.0}, "at_the_start": {"neighbours": {"N": {"count": 2, "shortest_Å": 1.88, "mean_Å": 1.93}, "Ru": {"count": 4, "shortest_Å": 2.51}, "W": {"count": 3, "shortest_Å": 2.7, "mean_Å": 2.84}}, "charge_e": 0.83, "volume_Å³": 13.0, "moment_μB": 0.0, "atoms_near": "N 1.60 -0.95 0.28; N 0.60 1.58 1.05; Ru -1.26 1.55 -1.53; Ru -2.56 -0.06 0.19; Ru 0.73 -2.59 -0.22; W -0.89 -1.17 -2.27; W -1.22 1.69 1.81; Ru -1.71 -2.41 0.45; W 0.91 2.90 -0.40; N 0.69 -2.23 -2.20; Ru 2.33 -1.74 1.88; N 1.94 1.41 -2.60"}, "at_the_top": {"neighbours": {"N": {"count": 2, "shortest_Å": 1.85, "mean_Å": 1.91}, "Ru": {"count": 2, "shortest_Å": 2.53, "mean_Å": 2.68}, "W": {"count": 3, "shortest_Å": 2.65, "mean_Å": 2.87}}, "charge_e": 1.07, "volume_Å³": 12.6, "moment_μB": 0.0}, "moving_most_across_the_top": "the guest", "at_the_end": {"neighbours": {"N": {"count": 3, "shortest_Å": 1.87, "mean_Å": 1.97}, "Ru": {"count": 2, "shortest_Å": 2.59, "mean_Å": 2.77}, "W": {"count": 2, "shortest_Å": 2.63}}, "charge_e": 1.23, "volume_Å³": 11.6, "moment_μB": 0.0}, "jump_Å": 1.1, "neighbours_left_behind": 3, "other_atoms_that_moved_over_1_Å": [], "band": [[0.0, 0.0], [0.1, 0.02], [0.2, 0.09], [0.4, 0.15], [0.6, 0.23], [0.7, 0.29], [0.9, 0.33], [1.0, 0.28], [1.1, 0.25], [1.1, 0.26]], "moved_with_spin": false, "rise_in_the_cell's_pressure_from_start_to_top_GPa": -0.41, "estimated_change_at_a_relaxed_volume_eV": {"barrier": -0.01}}, "notes_on_the_results": {"doubts": ["The end lies under 0.05 eV below the top, on the band or in the single points, so the guest may fall straight back.", "At the end, the guest lies over 1 Å from its place in the hop of the host's own atom."]}}, {"hop": 2, "cell": 1, "between_sites_of": "W", "barrier_eV": {"r²SCAN": 0.72, "PBEsol": 0.86, "RPBE": 0.95}, "end_over_start_eV": {"r²SCAN": -0.93, "PBEsol": -0.82, "RPBE": -0.5}, "substitution_energy_eV": {"r²SCAN": 1.47, "PBEsol": 1.45, "RPBE": 1.36}, "binding_to_the_vacancy_eV": {"r²SCAN": -0.66, "PBEsol": -0.63, "RPBE": -0.51}, "activation_over_the_host's_own_atom_eV": {"r²SCAN": -0.06, "PBEsol": -0.07, "RPBE": 0.07}, "barrier_of_the_host's_own_atom_eV": {"r²SCAN": 1.44, "RPBE": 1.39}, "log10_of_the_hop's_rate_per_s": {"100 °C": {"r²SCAN": 3.2, "PBEsol": 1.3, "RPBE": 0.1, "spread": 3.1}, "400 °C": {"r²SCAN": 7.8, "PBEsol": 6.7, "RPBE": 6.0, "spread": 1.8}}, "in_r²SCAN": {"with_no_vacancy": {"distance_from_the_site_Å": 0.4, "neighbours": {"N": {"count": 1, "shortest_Å": 1.97, "mean_Å": 1.97}, "Ru": {"count": 6, "shortest_Å": 2.46, "mean_Å": 2.68}, "W": {"count": 4, "shortest_Å": 2.86, "mean_Å": 3.07}}, "charge_e": 0.74, "volume_Å³": 11.7, "moment_μB": 0.0}, "at_the_start": {"neighbours": {"N": {"count": 2, "shortest_Å": 1.87, "mean_Å": 1.93}, "Ru": {"count": 5, "shortest_Å": 2.57, "mean_Å": 2.71}, "W": {"count": 2, "shortest_Å": 2.98, "mean_Å": 3.06}}, "charge_e": 1.04, "volume_Å³": 11.4, "moment_μB": 0.0}, "at_the_top": {"neighbours": {"N": {"count": 3, "shortest_Å": 1.8, "mean_Å": 1.83}, "Ru": {"count": 3, "shortest_Å": 2.62, "mean_Å": 2.86}, "W": {"count": 2, "shortest_Å": 3.1, "mean_Å": 3.17}}, "charge_e": 1.7, "volume_Å³": 10.9, "moment_μB": 0.0}, "moving_most_across_the_top": "the guest", "at_the_end": {"neighbours": {"N": {"count": 4, "shortest_Å": 1.88, "mean_Å": 2.02}, "Ru": {"count": 2, "shortest_Å": 2.63, "mean_Å": 2.7}, "W": {"count": 1, "shortest_Å": 2.87, "mean_Å": 2.87}}, "charge_e": 1.55, "volume_Å³": 9.9, "moment_μB": 0.0}, "jump_Å": 2.53, "neighbours_left_behind": 7, "other_atoms_that_moved_over_1_Å": [], "band": [[0.0, 0.0], [0.1, 0.04], [0.3, 0.23], [0.7, 0.4], [0.9, 0.42], [1.3, 0.6], [1.5, 0.76], [1.9, 0.3], [2.1, -0.26], [2.4, -0.81], [2.5, -0.91]], "moved_with_spin": false, "rise_in_the_cell's_pressure_from_start_to_top_GPa": 0.09, "estimated_change_at_a_relaxed_volume_eV": {"barrier": 0.0}}}, {"hop": 3, "cell": 2, "between_sites_of": "Ru", "no_barrier": "From both sites the guest relaxed to within 1 Å of one place, so it makes no hop between them.", "substitution_energy_eV": {"r²SCAN": 0.13, "PBEsol": 0.07, "RPBE": 0.17}, "binding_to_the_vacancy_eV": {"r²SCAN": 0.2, "PBEsol": 0.36, "RPBE": 0.23}, "barrier_of_the_host's_own_atom_eV": {"r²SCAN": 1.18, "PBEsol": 1.12, "RPBE": 1.26}, "vacancy's_formation_energy_with_no_guest_eV": {"r²SCAN": 0.17, "PBEsol": 0.48, "RPBE": 0.08}, "in_r²SCAN": {"with_no_vacancy": {"distance_from_the_site_Å": 0.2, "neighbours": {"N": {"count": 1, "shortest_Å": 2.28, "mean_Å": 2.28}, "Ru": {"count": 7, "shortest_Å": 2.49, "mean_Å": 2.67}, "W": {"count": 3, "shortest_Å": 2.66, "mean_Å": 2.72}}, "charge_e": 0.19, "volume_Å³": 12.7, "moment_μB": 0.0}, "at_the_start": {"neighbours": {"N": {"count": 1, "shortest_Å": 2.14, "mean_Å": 2.14}, "Ru": {"count": 6, "shortest_Å": 2.51}, "W": {"count": 3, "shortest_Å": 2.76, "mean_Å": 2.8}}, "charge_e": 0.3, "volume_Å³": 14.3, "moment_μB": 0.0, "atoms_near": "N -1.77 -0.53 -1.09; Ru 2.22 -1.13 -0.32; Ru -1.53 1.61 -1.30; Ru -1.89 1.24 1.26; Ru 0.45 1.28 2.35; Ru 0.32 -2.71 0.43; W 2.29 1.46 0.53; W 0.69 -1.33 2.35; W -2.13 -1.70 0.78; Ru 0.01 2.96 0.36; W 0.68 2.73 -2.18; Ru -1.62 -0.54 3.16"}}}, {"hop": 4, "cell": 3, "between_sites_of": "Ru", "barrier_eV": {"r²SCAN": 0.12, "PBEsol": 0.13, "RPBE": 0.1}, "end_over_start_eV": {"r²SCAN": -0.44, "PBEsol": -0.31, "RPBE": -0.37}, "substitution_energy_eV": {"PBEsol": -0.49, "RPBE": -0.31}, "binding_to_the_vacancy_eV": {"r²SCAN": 0.34, "PBEsol": 0.31, "RPBE": 0.39}, "activation_over_the_host's_own_atom_eV": {"r²SCAN": -0.83, "PBEsol": -0.82, "RPBE": -0.74}, "barrier_of_the_host's_own_atom_eV": {"r²SCAN": 0.61, "PBEsol": 0.64, "RPBE": 0.46}, "log10_of_the_hop's_rate_per_s": {"100 °C": {"r²SCAN": 11.2, "PBEsol": 11.1, "RPBE": 11.5, "spread": 0.4}, "400 °C": {"r²SCAN": 12.2, "PBEsol": 12.2, "RPBE": 12.4, "spread": 0.2}}, "in_r²SCAN": {"with_no_vacancy": {"distance_from_the_site_Å": 0.3, "neighbours": {"N": {"count": 1, "shortest_Å": 2.15, "mean_Å": 2.15}, "Ru": {"count": 5, "shortest_Å": 2.45, "mean_Å": 2.59}, "W": {"count": 4, "shortest_Å": 2.89, "mean_Å": 2.94}}, "charge_e": 0.41, "volume_Å³": 12.9, "moment_μB": 0.0}, "at_the_start": {"neighbours": {"Ru": {"count": 3, "shortest_Å": 2.43, "mean_Å": 2.5}, "W": {"count": 4, "shortest_Å": 2.77, "mean_Å": 2.85}}, "charge_e": 0.21, "volume_Å³": 15.0, "moment_μB": 0.0}, "at_the_top": {"neighbours": {"Ru": {"count": 3, "shortest_Å": 2.37, "mean_Å": 2.6}, "W": {"count": 4, "shortest_Å": 2.59, "mean_Å": 2.88}}, "charge_e": 0.21, "volume_Å³": 15.5, "moment_μB": 0.0, "atoms_near": "Ru -0.62 2.11 -0.87; Ru 1.90 1.57 -0.01; N -2.12 -1.30 -0.32; W -0.99 -2.04 1.25; W 2.49 -0.56 1.16; N 0.99 -1.96 1.83; Ru 2.37 -0.52 -1.72; W -2.28 -0.09 -1.96; N -0.55 -0.76 -2.88; W 1.38 -2.80 -0.15; Ru -2.88 -0.34 1.38; Ru 0.26 3.00 1.46; Ru 0.72 -0.62 3.31; W -2.40 2.19 1.26"}, "moving_most_across_the_top": "the guest", "at_the_end": {"neighbours": {"Ru": {"count": 6, "shortest_Å": 2.52, "mean_Å": 2.67}, "W": {"count": 5, "shortest_Å": 2.74, "mean_Å": 2.98}}, "charge_e": 0.03, "volume_Å³": 15.1, "moment_μB": 0.0}, "jump_Å": 1.93, "neighbours_left_behind": 3, "other_atoms_that_moved_over_1_Å": [], "band": [[0.0, 0.0], [0.3, 0.05], [0.6, 0.07], [0.9, 0.0], [1.3, -0.25], [1.7, -0.48], [1.9, -0.56]], "moved_with_spin": false, "rise_in_the_cell's_pressure_from_start_to_top_GPa": 0.03, "estimated_change_at_a_relaxed_volume_eV": {"barrier": 0.0}}}], "run_times": ["r²SCAN relaxations and elastic bands in our DFT code, for a hop into a vacancy, 3 runs (107 atoms): 35 to 79 s each on one H200.", "searches for lower electronic states, and single points in r²SCAN, PBEsol and RPBE, in our DFT code, 6 runs (107 to 108 atoms): 39 to 167 s each on one H200.", "a search for paths on the learned potential PET-MAD-S 1.6, 4 runs (107 atoms): 508 to 677 s each on 4 vCPUs (AMD EPYC).", "r²SCAN relaxations and elastic bands in our DFT code, for a hop into a vacancy, 5 runs (107 atoms): 27 to 43 s each on one H100.", "searches for lower electronic states, and single points in r²SCAN, PBEsol and RPBE, in our DFT code, 9 runs (107 to 108 atoms): 38 to 106 s each on one H100.", "r²SCAN relaxations in our DFT code, of a guest on the host's site, 4 runs (108 atoms): 208 to 454 s each on 8 vCPUs (AMD EPYC 9755, Intel Xeon 6975P-C).", "r²SCAN relaxation of an element's crystal in our DFT code, 3 runs (1 to 2 atoms): 7 to 12 s each on 8 vCPUs (AMD EPYC).", "PBEsol relaxation of an element's crystal in our DFT code, 3 runs (1 to 2 atoms): 6 to 9 s each on 8 vCPUs (AMD EPYC).", "RPBE relaxation of an element's crystal in our DFT code, 3 runs (1 to 2 atoms): 7 to 8 s each on 8 vCPUs (AMD EPYC)."]}